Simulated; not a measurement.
{"formula": "C22H34Al2N2", "space_group": "P-1", "property": "spin–orbit splittings at the band edges", "method": {"name": "r²SCAN with spin–orbit coupling", "program": "dft", "known_error": "In our tests on 11 semiconductors with no atom heavier than tellurium, r²SCAN's split-off energies were typically 5% under the measured ones (in Carrier and Wei, arXiv:cond-mat/0403409), while its gaps are usually too narrow, and its spin splittings have had only one test against measurement (Sakano et al., arXiv:1205.3005)."}, "notes": ["The bands, and so the gap, were made self-consistent with spin–orbit coupling, with no atom moved.", "The crystal has an inversion, which with time reversal keeps every level twofold, so no band's spins are split.", "Coordinates of k are in the reciprocal axes of the conventional cell.", "The remaining notes are on the crystal's structure and ground state.", "In a crystal of molecules, the gap in r²SCAN+rVV10 was typically 35 to 45% narrower than by G₀W₀ in our tests."], "structure": {"cell": {"a": 6.549, "b": 7.724, "c": 11.044, "alpha": 100.67, "beta": 92.29, "gamma": 89.64}, "sites": [["N", "2i", 0.1636, 0.0771, 0.1413], ["H", "2i", -0.0038, 0.4854, 0.1634], ["H", "2i", 0.0602, 0.8293, 0.0445], ["H", "2i", 0.0853, 0.8821, 0.2335], ["H", "2i", 0.2171, 0.5973, 0.2336], ["H", "2i", 0.1284, 0.3721, 0.329], ["H", "2i", 0.2139, 0.5201, 0.5429], ["H", "2i", 0.2162, 0.9486, 0.9613], ["H", "2i", 0.1662, 0.5764, 0.0735], ["H", "2i", 0.2323, 0.8693, 0.4332], ["H", "2i", 0.2471, 0.2217, 0.875], ["H", "2i", 0.3167, 0.3438, 0.7009], ["H", "2i", 0.3223, 1.0183, 0.6466], ["H", "2i", 0.2967, 0.6462, 0.8106], ["H", "2i", 0.366, 0.8542, 0.7833], ["H", "2i", 0.4782, 0.117, 0.9061], ["H", "2i", 0.4404, 0.6633, 0.6816], ["H", "2i", 0.4706, 0.3458, 0.9144], ["Al", "2i", 0.3291, 0.29, 0.1142], ["C", "2i", 0.0948, 0.9604, 0.0269], ["C", "2i", 0.1402, 0.0174, 0.2414], ["C", "2i", 0.1586, 0.5069, 0.1511], ["C", "2i", 0.1752, 0.2953, 0.3979], ["C", "2i", 0.1839, 0.1113, 0.3658], ["C", "2i", 0.2218, 0.3779, 0.518], ["C", "2i", 0.2316, 1.0121, 0.4572], ["C", "2i", 0.2778, 0.2787, 0.6073], ["C", "2i", 0.2811, 0.0957, 0.5769], ["C", "2i", 0.385, 0.2342, 0.9356], ["C", "2i", 0.4209, 0.719, 0.7788]], "relaxed_in": "r²SCAN+rVV10", "starting_structure": "a measured one from the Crystallography Open Database"}, "values": {"r²SCAN_gap_without_the_coupling_eV": 2.65, "r²SCAN_gap_with_the_coupling_eV": 2.65, "valence_top_at": "near k = (−0.29, 0.29, 0.37)", "conduction_bottom_at": "zone-boundary point k = (0, 0, 0.5)", "valence_spin_splitting_meV": 0, "valence_spin_splitting_coefficient_α_eV_Å": 0, "conduction_spin_splitting_meV": 0, "conduction_spin_splitting_coefficient_α_eV_Å": 0}, "ground_state": {"method": "r²SCAN+rVV10", "program": "dft", "energy_above_hull_meV_per_atom": 208, "magnetic_order": "none"}, "notes_on_the_results": {"notes": ["Without the coupling, neither edge is a threefold level that lies clear of the other bands, so no split-off energy is given.", "The remaining notes are on the crystal's structure and ground state.", "Its volume ends 6% smaller than in the measured structure from which it began. The calculation leaves out thermal and zero-point expansion."]}, "run_times": {"this_property": ["r²SCAN single point, 2 runs (60 atoms): 5 s (18 k-points) and 10 s (72 k-points) on 16 vCPUs (AMD EPYC).", "r²SCAN single point with band energies, 3 runs (60 atoms, 18 k-points): from 10 s (bands at 15 k-points) to 16 s (bands at 80 k-points) on 16 vCPUs, summing to 39 s.", "r²SCAN+SOC single point with band energies (60 atoms, 18 k-points, with a search for the band edges over many further k-points): 18 s on 16 vCPUs (AMD EPYC).", "Together these used 19 vCPU-minutes."]}}